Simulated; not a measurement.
{"formula": "V2Pd8Al", "space_group": "C2/m", "property": "plasma frequency and Fermi velocity", "method": {"name": "r²SCAN", "program": "The DFT code and BoltzTraP2 26.3.1", "known_error": "In our tests on 28 metals, its plasma frequencies missed the measured ones by 13% in the median and were mostly too high, most of all in the magnets Fe and FeSn, at 1.7 and 2.6 times the measured."}, "notes": ["BoltzTraP2 interpolated the bands from 8005 irreducible k-points. The sums over the Fermi surface are at 300 K, without spin–orbit coupling. The plasma frequency is Drude's, unscreened. All electrons are taken to have one mean free path λ, which isn't calculated. Correlations that make electrons heavier are left out.", "These are the figures of the magnetic order that is given, and can change much with that order.", "The remaining notes are on the crystal's structure and ground state.", "A non-collinear magnetic order, of which none was calculated, may be lower.", "r²SCAN can give a metal moments that are too large, or that the real one lacks, and can choose the wrong order."], "values": {"plasma_frequency_eV": 2.19, "rms_fermi_velocity_1e5_m_per_s": 1.87, "resistivity_times_mean_free_path_1e-16_ohm_m2": 21.4, "lowest_plasma_frequency_eV": 2.03, "highest_plasma_frequency_eV": 2.32, "resistivity_times_mean_free_path_along_best_axis_1e-16_ohm_m2": 18.6, "resistivity_times_mean_free_path_along_worst_axis_1e-16_ohm_m2": 24.7}, "structure": {"cell": {"a": 13.897, "b": 3.929, "c": 6.074, "beta": 104.47}, "sites": [["V", "4i", 0.2762, 0, 0.3545], ["Pd", "4i", 0.0963, 0, 0.458], ["Pd", "4i", 0.1787, 0, 0.9184], ["Pd", "4i", 0.3549, 0, 0.801], ["Pd", "4i", 0.4568, 0, 0.2621], ["Al", "2a", 0, 0, 0]], "relaxed_in": "r²SCAN", "starting_structure": "a calculated one from the Alexandria database"}, "ground_state": {"method": "r²SCAN", "program": "dft", "energy_above_hull_meV_per_atom": 49, "magnetic_order": "antiferromagnetic"}, "notes_on_the_results": {"notes": ["The plasma frequency is 2.32 eV along b, 2.20 at 19° from c and 2.03 at 19° from the normal to the bc plane, with a root mean square of 2.19. On their own k-mesh, these sums have 0.76 states per eV and atom at the Fermi level.", "The resistivity times λ is 18.6 × 10⁻¹⁶ Ω m² along b, 21.6 at 18° from c and 24.7 at 18° from the normal to the bc plane, with a harmonic mean of 21.4."]}, "run_times": {"this_property": ["r²SCAN single point with band energies, 57 runs (22 atoms, 320 k-points, spin-polarised): from 98 s (bands at 248 k-points) to 8.1 min (bands at 182 k-points) on 16 vCPUs, summing to 2.8 h.", "BoltzTraP2, band interpolation and Boltzmann transport, 4 runs (22 atoms, 24 bands): from 7 s (128 irreducible k-points) to 62 s (2,722 irreducible k-points) on 4 vCPUs (AMD EPYC), summing to 90 s.", "BoltzTraP2, band interpolation and Boltzmann transport (22 atoms, 24 bands, 8,005 irreducible k-points): 2.7 min on 32 vCPUs (AMD EPYC).", "Together these used 46 vCPU-hours."]}}